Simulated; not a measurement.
{"material": "amorphous Ta₆₃Hf₃₇ oxide", "nominal_atomic_percent": {"Hf": 11.16, "O": 69.83, "Ta": 19.0}, "how_its_cells_were_made": "The learned potential PET-MAD-S 1.6 cooled 6 melts of about 98 atoms (starting temperature 4500 K) at 98 to 99 K/ps, with its pressure corrected to DFT's, to 45% of their starting temperature, and then to 300 K in a few ps. VASP, in r²SCAN+rVV10 without spin, then relaxed each glass's atoms and volume at 0 K. Springs kept the hot anions from pairing. So fast a quench leaves more disorder than a real glass has, and the composition may really crystallise or unmix.", "cell": "Number 2 of 6. One cell's values scatter about the glass's.", "atoms_in_the_cell": {"Hf": 11, "O": 72, "Ta": 20}, "structure": {"method": "A learned potential's quench, last relaxed in r²SCAN+rVV10 by our DFT code.", "cubic_cell_side_angstrom": 11.48, "positions_angstrom": {"Hf": [[8.66, 11.12, 10.86], [0.59, 5.26, 3.92], [9.7, 7.65, 0.44], [7.15, 7.18, 2.3], [8.36, 3.97, 3.93], [10.8, 6.71, 7.38], [5.14, 1.81, 3.22], [4.44, 2.18, 7.25], [5.51, 10.61, 1.18], [9.65, 0.51, 4.76], [5.61, 7.85, 7.02]], "O": [[1.81, 10.73, 0.61], [8.74, 0.29, 6.57], [2.54, 10.42, 9.28], [3.33, 4.59, 1.4], [9.25, 7.43, 8.45], [7.29, 3.94, 5.61], [0.03, 0.0, 5.13], [7.49, 5.18, 9.33], [6.21, 8.11, 8.94], [3.17, 1.96, 0.16], [7.29, 7.65, 4.38], [5.2, 4.01, 3.33], [1.04, 1.26, 10.15], [0.78, 4.25, 2.28], [5.1, 9.25, 5.6], [0.37, 5.44, 6.12], [2.24, 9.84, 6.67], [2.64, 7.85, 10.12], [3.07, 2.42, 2.99], [4.52, 7.11, 3.88], [2.47, 1.39, 6.34], [10.14, 4.85, 4.37], [7.19, 2.15, 3.29], [7.34, 10.68, 0.75], [6.48, 6.14, 6.89], [7.42, 3.97, 0.49], [8.85, 8.97, 10.61], [9.27, 3.22, 2.28], [9.99, 0.57, 2.76], [0.4, 10.04, 2.76], [4.52, 2.01, 5.11], [8.98, 7.98, 2.17], [8.9, 1.4, 0.28], [9.49, 0.74, 9.25], [0.72, 7.21, 3.47], [0.05, 5.64, 9.01], [3.35, 3.81, 6.52], [5.33, 6.33, 1.42], [8.21, 2.71, 7.92], [4.81, 8.94, 0.16], [5.83, 1.61, 1.13], [3.93, 1.6, 9.13], [0.15, 8.12, 0.81], [2.77, 7.28, 1.48], [8.75, 10.23, 4.38], [10.48, 10.77, 0.18], [6.75, 1.29, 9.91], [9.62, 2.52, 5.19], [9.47, 4.94, 7.1], [4.48, 11.41, 11.1], [4.96, 6.25, 10.35], [5.31, 3.73, 10.73], [6.01, 0.89, 7.19], [0.86, 3.25, 4.95], [7.63, 6.76, 0.25], [0.8, 1.63, 1.5], [5.93, 8.94, 2.46], [7.53, 5.42, 2.98], [10.24, 5.75, 0.19], [2.87, 9.29, 3.26], [11.4, 2.71, 7.52], [2.71, 4.96, 4.11], [3.72, 7.75, 7.6], [7.57, 8.9, 6.9], [10.07, 7.78, 5.77], [0.25, 0.07, 7.95], [0.67, 8.07, 7.99], [1.39, 4.04, 11.17], [4.93, 11.25, 3.05], [5.67, 3.59, 7.86], [10.4, 3.15, 10.05], [7.74, 10.57, 8.97]], "Ta": [[2.03, 3.13, 1.32], [4.6, 9.0, 3.84], [4.24, 5.43, 2.79], [10.68, 3.82, 6.14], [1.32, 8.42, 2.25], [7.68, 0.93, 7.98], [6.57, 5.32, 10.89], [2.77, 3.14, 4.93], [3.92, 7.39, 11.42], [11.08, 1.63, 9.04], [7.89, 2.42, 1.39], [7.95, 8.67, 8.9], [11.26, 4.71, 10.54], [1.31, 11.42, 6.48], [2.57, 0.19, 10.74], [2.34, 8.71, 8.39], [5.14, 1.91, 10.65], [11.36, 11.47, 1.65], [8.52, 8.64, 5.27], [7.26, 4.43, 7.4]]}}, "density": {"method": "The volume that VASP's r²SCAN+rVV10 gave after the learned potential's quench.", "known_error": "It was 4% from the measured density (root mean square) in 45 oxide glasses and dense films.", "g_per_cm3": 7.39}, "thermal_conductivity": {"method": "Calculated by the harmonic theory of Allen and Feldman, in r²SCAN+rVV10 without spin, by our plane-wave PAW DFT code. That relaxed the cell's atoms again at its volume, to 0.003 eV/Å, and found its force constants by perturbation theory, at 500 eV and Γ. They were interpolated to 4×4×4 wavevectors, with the long-ranged forces of the Born charges. A mode's diffusivity sums its couplings to the others by the heat flux, and we gave that sum's delta function a Gaussian's standard deviation of 1 meV, which is four spacings of the lower half of the modes. The modes have Bose–Einstein statistics, and the structure is frozen at every temperature. Anharmonicity, the long free paths of sound waves, any electrons' heat and a film's interfaces are left out.", "known_error": "It usually reads low, and it failed its check on films. For about 55 bulk oxide glasses at room temperature, it gave a median 0.8 of the measured value, and 0.65 to 1.1 for eight in ten. About a quarter of those were measured as diffusivities, which we multiplied by our own heat capacities. For 19 oxide and nitride films the median was 0.8 too, but that range was 0.5 to 1.6, and it predicted the changes between one laboratory's films no better than assuming none. In–Zn and In–Ga–Zn oxides read 0.45 to 0.75, and no oxide of Hf or Zr could be checked. Other temperatures are nearly unchecked, and the cold values can be much lower still, as Si₃N₄'s was at 100 K.", "at_300_k_w_per_m_k": 0.593, "along_x_y_and_z_at_300_k_w_per_m_k": [0.555, 0.617, 0.607], "by_temperature_w_per_m_k": {"100 K": 0.335, "150 K": 0.434, "200 K": 0.504, "250 K": 0.555, "300 K": 0.593, "400 K": 0.644, "500 K": 0.674, "600 K": 0.692}}, "dielectric_response": {"method": "Perturbation theory in r²SCAN+rVV10 by our DFT code, on a shifted 2×2×2 mesh, with the ions' part from the harmonic modes at Γ. One soft mode can dominate that part in a cell.", "known_error": "These weren't themselves checked against measurements. In 356 oxide cells both constants were a median 2% above those of a method in VASP, whose static constant erred by about 25% against measured oxides. That one was 1.6 to 1.8 times too high for five of nine films with much La or Zr, and only 0.4 to 0.6 of the four highest measured constants, those of Nb₂O₅, SrTa₂O₆, LaLuO₃ and a bismuth borate.", "electronic_dielectric_constant": 3.9, "static_dielectric_constant": 15.7, "mean_born_charges_e": {"Hf": 5.29, "O": -2.4, "Ta": 5.71}}, "run_times": ["r²SCAN+rVV10 relaxation, perturbation theory with a field and Allen–Feldman sums in our DFT code (103 atoms): 799 s on 16 vCPUs (AMD EPYC)."]}